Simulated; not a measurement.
{"formula": "Y2Cu2In", "space_group": "P4/mbm", "property": "electron–phonon coupling and superconductivity", "method": {"name": "Harmonic phonons and their coupling to the electrons by linear response in r²SCAN, without spin–orbit coupling, and then the isotropic Eliashberg equations, with an assumed μ* of 0.13, the conventional value (arXiv:cond-mat/9604124), which we take at the phonons' root mean square energy", "program": "dft", "known_error": "In our tests on 39 superconductors it gave 0.3 to 5.5 times the measured transition temperature, and typically 1.3 times, on 20 its λ was typically 1.5 times the value inferred from experiment, and a few metals that hardly superconduct, or don't, got transitions of up to 12 K."}, "notes": ["The mesh of phonons stands for a supercell 13 Å wide. The electrons' smearing of 0.4 eV, with which the phonons were calculated, can hide a weak charge-density wave. For the sums over the Fermi surface, the phonons and their coupling were interpolated onto a much denser mesh.", "Spin fluctuations are left out, and if they are strong here they would lower the transition, or remove it.", "Our own script gets the gap at 0 K, which is Δ and not 2Δ, from the isotropic transition by Mitrović's fit, the coherence length from that gap, and the penetration depth from λ and the plasma energy, as means over directions for a crystal without defects."], "caution": "Some of these results are doubtful; see the notes after them.", "structure": {"cell": {"a": 7.501, "c": 3.747}, "sites": [["Y", "4g", 0.174, 0.674, 0], ["Cu", "4h", 0.3808, 0.8808, 0.5], ["In", "2b", 0, 0, 0.5]], "relaxed_in": "r²SCAN", "starting_structure": "a calculated one from the Materials Project"}, "values": {"electron_phonon_coupling_lambda": 0.55, "lambda_by_the_element_that_moves": {"Y": 0.22, "Cu": 0.19, "In": 0.14}, "three_lowest_branches_share_of_lambda_percent": 22, "most_strongly_coupled_share_of_the_zone_that_gives_half_of_lambda_percent": 43, "superconducting_temperature_K": 1.4, "superconducting_temperature_at_other_mu_star_K": {"0.10": 2.3, "0.16": 0.84}, "superconducting_temperature_anisotropic_K": 1.6, "superconducting_temperature_by_mcmillans_formula_K": 1.6, "superconducting_temperature_by_allen_and_dynes_formula_K": 1.7, "superconducting_gap_meV": 0.22, "gap_spread_percent": 37, "london_penetration_depth_nm": 62, "coherence_length_nm": 240, "sommerfeld_coefficient_with_phonon_enhancement_mJ_per_K2_per_mol_of_formula_units": 16, "states_of_both_spins_at_fermi_level_per_eV_per_atom": 0.85, "plasma_energy_eV": 4.0, "root_mean_square_fermi_speed_1e6_m_per_s": 0.39, "coupling_weighted_logarithmic_mean_phonon_energy_meV": 12, "coupling_weighted_root_mean_square_phonon_energy_meV": 14, "lambda_times_mean_square_phonon_energy_meV2": 110, "phonon_energy_below_which_half_of_lambda_lies_meV": 12, "highest_phonon_energy_meV": 24}, "ground_state": {"method": "r²SCAN", "program": "dft", "energy_above_hull_meV_per_atom": 0, "magnetic_order": "none"}, "notes_on_the_results": {"notes": ["The density of states is averaged over much less than 0.1 eV, and a mean over that range differs from it.", "The anisotropic transition temperature is from equations that let the gap vary over the Fermi surface, and follow the density of states away from the Fermi level. At a quarter of that temperature, the middle 90% of the states at the Fermi level have gaps of 0.20 to 0.29 meV, a spread of 37% of their mean.", "With an eighth of the points on the mesh for the Fermi surface, λ comes out within 1%, and the transition within 0.1 K. The full mesh's density of states is within 3% of the converged one. The phonons' own mesh wasn't refined. At q = (0.5, 0, 0) and q = (0.5, 0, 0.5) in the reciprocal axes of the cell that is given, where a distortion would double the primitive cell, the phonons are merely interpolated, so an instability there could be missed."]}, "run_times": {"this_property": ["r²SCAN single point, 2 runs (10 atoms): 12 s (54 k-points) and 20 s (400 k-points) on 4 vCPUs (Intel Xeon).", "r²SCAN relaxation (10 atoms, 180 k-points, 3 steps): 25 s on 4 vCPUs (Intel Xeon).", "r²SCAN DFPT electron–phonon coupling with its ground state, Boltzmann resistivity and Eliashberg equations (10 atoms, 216 k-points, 8-point q-mesh, 4,096-point fine k- and q-mesh): 58 min on 60 vCPUs (Intel Xeon).", "Together these used 58 vCPU-hours."]}}